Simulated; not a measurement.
{"formula": "Ta6C5", "space_group": "C2/m", "property": "electric field gradients and quadrupole couplings", "method": {"name": "r²SCAN", "program": "dft", "known_error": "In our tests on 74 crystals, 83 quadrupole couplings of various elements lay typically 10% from the measured ones, and within 25% four times in five, though small ones can be far off."}, "notes": ["The gradients are for atoms at rest. Vzz is the tensor's principal value of largest size. A coupling is the size of eQVzz/h, for the isotope's tabulated quadrupole moment Q (Stone, IAEA, INDC(NDS)-0833, 2021). A site's number counts its element's sites in the structure's order.", "Spin–orbit coupling is left out, which can move the gradients at and beside Ta. In our tests it moved some heavy elements' by next to nothing, and Bi's in Bi₂Se₃ by over half.", "At C1, C2 and C3, a coarser mesh of k-points may change the gradient by up to a quarter, or by 0.04 × 10²¹ V/m² where it is small."], "caution": "Some of these results are doubtful; see the notes after them.", "structure": {"cell": {"a": 5.447, "b": 9.44, "c": 5.439, "beta": 109.72}, "sites": [["Ta", "4i", 0.2392, 0, 0.7607], ["Ta", "8j", 0.2439, 0.174, 0.2481], ["C", "2a", 0, 0, 0], ["C", "4g", 0, 0.3328, 0], ["C", "4h", 0, 0.1642, 0.5]], "relaxed_in": "r²SCAN", "starting_structure": "a calculated one, made by putting other elements into a structure from the Materials Project or the Crystallography Open Database and relaxing it with the learned potential PET-OMat"}, "values": {"sites": {"Ta1": {"Vzz_1e21_V_per_m2": 14.3, "asymmetry": 0.31, "Vzz_axis": "towards a neighbouring C", "isotope": "181Ta", "quadrupole_coupling_size_MHz": 1093, "highest_NQR_line_MHz": 232}, "Ta2": {"Vzz_1e21_V_per_m2": 14.0, "asymmetry": 0.11, "Vzz_axis": "towards a neighbouring C", "isotope": "181Ta", "quadrupole_coupling_size_MHz": 1072, "highest_NQR_line_MHz": 229}, "C1": {"Vzz_1e21_V_per_m2": -0.36, "asymmetry": 0.89}, "C2": {"Vzz_1e21_V_per_m2": 0.18, "asymmetry": 0.63}, "C3": {"Vzz_1e21_V_per_m2": -0.14, "asymmetry": 0.45}}}, "ground_state": {"method": "r²SCAN", "program": "dft", "energy_above_hull_meV_per_atom": 0, "magnetic_order": "none"}, "notes_on_the_results": {"notes": ["By Löwdin's projections, Ta1's d orbitals hold 3.82 electrons, and dxy + dx²−y² − (dxz + dyz)/2 − dz² is −0.08, with z along the axis of Vzz; Ta2's d orbitals hold 3.87 electrons, and dxy + dx²−y² − (dxz + dyz)/2 − dz² is −0.09, with z along the axis of Vzz. These counts move charge from anions to cations, so they compare only between sites with like neighbours, and to about 0.03 electron. A positive imbalance makes Vzz more positive, but uneven p orbitals, which aren't counted, often outweigh it.", "Where the asymmetry is near 1, Vzz's sign and axis say little."]}, "run_times": {"this_property": ["r²SCAN single point with electric field gradients, 2 runs (11 atoms): 8 s (9×9×9 k-mesh) and 12 s (1,470 k-points) on 16 vCPUs (AMD EPYC).", "r²SCAN single point (11 atoms, 9×9×9 k-mesh): 13 s on 16 vCPUs (AMD EPYC).", "Together these used 8.8 vCPU-minutes."]}}